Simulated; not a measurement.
{"formula": "CdPo", "space_group": "F-43m", "property": "phonon spectrum", "method": {"name": "harmonic phonons by finite displacements in r²SCAN+rVV10", "program": "The DFT code for the forces and phonopy 4.13 for the interpolation, with our own scripts for the force constants and sums", "known_error": "In our tests on crystals that r²SCAN makes metals without moments, the entropy at 298 K was typically 2% from the measured one and at worst 13% too low (13 crystals), the highest optical frequency at Γ, without any longitudinal shift, typically 4% and at worst 14% (14), and the zone's boundary wasn't tested."}, "notes": ["The force constants are from frozen waves at 6 distinct wavevectors, on a superlattice that is at least 13 Å across. The softest waves were calculated again with more k-points.", "The electrons are smeared by 0.15 eV, which weakens any anomaly that comes from the Fermi surface.", "The sums over the modes are given whether or not the crystal survives to each temperature, and leave out anharmonicity, thermal expansion and the electrons' part.", "The k-points can move a metal's low modes far: in our tests a denser mesh raised one by half in one metal, and made a large imaginary one real in another.", "An instability that the Fermi surface causes between the calculated wavevectors could be missed, as could a weak one to a uniform strain.", "The Debye temperature is that of a Debye spectrum with the same mean frequency, and can lie far from the usual one, which rests on the sound waves.", "The dispersion's lines are in the reciprocal axes of the conventional cell, and run from Γ up to the wave that doubles the primitive cell. A point with * is interpolated, which is least sure for the lowest branches, and can make a real mode imaginary.", "The vibrations are calculated without spin–orbit coupling, which can shift them with such heavy atoms.", "The remaining notes are on the crystal's structure and ground state.", "Nearly all the compounds of Po from which the hull is built are copies of like elements' compounds, so a missing competing phase is likelier than usual."], "caution": "Some of these results are doubtful; see the notes after them.", "structure": {"cell": {"a": 6.706}, "sites": [["Cd", "4a", 0, 0, 0], ["Po", "4c", 0.25, 0.25, 0.25]], "relaxed_in": "r²SCAN+rVV10", "starting_structure": "a measured one from the Crystallography Open Database"}, "values": {"has_imaginary_modes": false, "highest_frequency_cm-1": 137, "optical_frequencies_at_gamma_cm-1": [124, 124, 124], "frequencies_at_zone_boundary_cm-1": {"L": [19, 19, 87, 124, 124, 125], "X": [19, 19, 96, 124, 125, 125]}, "dispersion_cm-1": {"(ζ, 0, 0)": {"ζ = 0": [0, 0, 0, 124, 124, 124], "ζ = 1/4*": [15, 15, 33, 123, 123, 130], "ζ = 1/2": [23, 23, 60, 123, 123, 137], "ζ = 3/4*": [22, 22, 82, 124, 124, 133], "ζ = 1": [19, 19, 96, 124, 125, 125]}, "(ζ, ζ, 0)": {"ζ = 0": [0, 0, 0, 124, 124, 124], "ζ = 1/4*": [20, 23, 44, 124, 126, 129], "ζ = 1/2": [23, 34, 75, 121, 123, 131], "ζ = 3/4*": [24, 30, 91, 118, 123, 129], "ζ = 1": [19, 19, 96, 124, 125, 125]}, "(ζ, ζ, ζ)": {"ζ = 0": [0, 0, 0, 124, 124, 124], "ζ = 1/8*": [14, 14, 28, 125, 125, 126], "ζ = 1/4*": [22, 22, 55, 125, 125, 128], "ζ = 3/8*": [21, 21, 77, 125, 125, 128], "ζ = 1/2": [19, 19, 87, 124, 124, 125]}}, "density_of_states": {"bin_width_cm-1": 10, "percent_of_modes": [0, 2, 25, 8, 1, 1, 2, 3, 8, 1, 0, 4, 41, 5]}, "mean_frequency_cm-1": 84, "mean_frequency_by_element_cm-1": {"Cd": 92, "Po": 76}, "debye_temperature_of_the_mean_frequency_K": 161, "widest_gap_cm-1": 18, "branch_groups": [{"branches": 3, "range_cm-1": [0, 96], "kinetic_energy_percent": {"Po": 63, "Cd": 37}}, {"branches": 3, "range_cm-1": [114, 137], "kinetic_energy_percent": {"Cd": 63, "Po": 37}}], "zero_point_energy_meV_per_atom": 15.6, "vibrational_free_energy_meV_per_atom": {"50 K": 12, "100 K": 1, "200 K": -36, "298 K": -86, "600 K": -282, "1000 K": -603}, "vibrational_entropy_J_per_K_mol_atoms": {"50 K": 14.4, "100 K": 27.5, "200 K": 43.4, "298 K": 53.1, "600 K": 70.4, "1000 K": 83.1}, "isochoric_heat_capacity_J_per_K_mol_atoms": {"50 K": 15.4, "100 K": 21.6, "200 K": 24.0, "298 K": 24.5, "600 K": 24.8, "1000 K": 24.9}, "isochoric_specific_heat_at_298_K_J_per_g_K": 0.153, "mean_on_site_force_constant_N_per_m": {"Cd": 69, "Po": 95}, "rms_displacement_along_one_axis_at_298_K_Å": {"Cd": 0.185, "Po": 0.156}, "rms_displacement_along_one_axis_at_0_K_Å": {"Cd": 0.052, "Po": 0.042}}, "ground_state": {"method": "r²SCAN+rVV10", "program": "dft", "energy_above_hull_meV_per_atom": 0, "magnetic_order": "none"}, "notes_on_the_results": {"notes": ["The zone's boundary is listed only where a wave doubles the cell. The softest mode there has 60% of its kinetic energy on Po and 40% on Cd, and moves the atoms mostly across the wavevector. Cd moves furthest.", "It's calculated as a metal, without LO–TO splitting, so if the real crystal has a gap, the top of each band of modes may be too low.", "The remaining notes are on the crystal's structure and ground state.", "The ground state's bands, in r²SCAN+rVV10, touch or overlap only slightly, and that functional can close a real gap."]}, "run_times": {"this_property": ["r²SCAN+rVV10 single point, 2 runs (2 atoms): 22 s (3,456 k-points) and 35 s (20×20×20 k-mesh) on 4 vCPUs (Intel Xeon).", "r²SCAN+rVV10 single point, 12 runs: from 28 s (2 atoms, 3,456 k-points) to 4.6 min (8 atoms, 864 k-points) on 16 vCPUs, summing to 32 min.", "phonopy, phonon spectrum and thermal properties from given force constants (2 atoms): 1 s on 4 vCPUs (AMD EPYC).", "phonopy, phonon density of states from given force constants (2 atoms): 2 s on 4 vCPUs (AMD EPYC).", "phonopy, phonon dispersion from given force constants (2 atoms): 1 s on 4 vCPUs (AMD EPYC).", "Together these used 8.6 vCPU-hours."]}}